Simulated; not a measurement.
{"formula": "Sc6RhGa5", "space_group": "Cmmm", "property": "optical response and colour of a metal", "method": {"name": "r²SCAN", "program": "dft", "known_error": "In our tests on 21 metals, its reflectance near 633 nm missed the measured one by 4 percentage points in the median, but by 19 to 28 in copper, TiN and AuAl₂, and in an earlier test by 38 in VN."}, "notes": ["The spectrum is that of independent particles, without local fields or spin–orbit coupling. The free electrons' damping isn't calculated, but taken as 0.1 eV. The transitions between bands are smeared by 0.1 eV, and their lifetimes, which would smooth peaks and dips, are left out.", "A reflectance is a flat surface's at normal incidence, and the colour is that of its mirror reflection in daylight. They and ε are means over polarisations. The film is free-standing and has that mean ε, and the sunlight is AM1.5G. The sphere is far smaller than the wavelength, and a value for a range is a mean over photon energy.", "The lowest plasmon is taken as the first energy at which ε₁ rises through zero with an ε₂ under 2, or under 5 if that zero is sharp. The strongest peak of energy loss can lie far higher. Over 8 eV ε₁ often grazes zero, so the plasmon can be many eV wide, and another zero could have counted. Its energy hasn't been tested against measurement."], "structure": {"cell": {"a": 4.709, "b": 14.117, "c": 6.609}, "sites": [["Sc", "4k", 0, 0, 0.2492], ["Sc", "8n", 0, 0.3358, 0.2452], ["Rh", "2b", 0.5, 0, 0], ["Ga", "2c", 0.5, 0, 0.5], ["Ga", "4i", 0, 0.1636, 0], ["Ga", "4j", 0, 0.17, 0.5]], "relaxed_in": "r²SCAN", "starting_structure": "a calculated one from the Alexandria database"}, "values": {"unscreened_plasma_energy_of_free_electrons_eV": 2.57, "least_unscreened_plasma_energy_over_polarisations_eV": 2.31, "polarisation_of_plasmon_and_onset": "along a", "lowest_plasmon_eV": 14.13, "interband_onset_eV": null, "reflectance_percent": {"450 nm": 50, "550 nm": 54, "633 nm": 54, "650 nm": 54}, "permittivity_at_633_nm": {"ε1": 0.91, "ε2": 21}, "interband_ε2": {"0.5 eV": 51, "0.75 eV": 44, "1 eV": 36, "1.25 eV": 36, "1.5 eV": 32, "2 eV": 21, "3 eV": 15, "5 eV": 8.7}, "colour_CIELAB": {"L*": 78, "a*": 0, "b*": 4, "C*": 4}, "sunlight_absorbed_by_an_opaque_piece_percent": 43, "daylight_through_a_10_nm_film_percent": 23, "width_of_hyperbolic_range_eV": 0.0, "absorption_of_a_small_sphere_in_water_um2_per_um3": {"400 to 700 nm": 14, "700 to 1350 nm": 4.4}, "mean_interband_ε2_from_800_to_2500_nm": 39}, "ground_state": {"method": "r²SCAN", "program": "dft", "energy_above_hull_meV_per_atom": 41, "magnetic_order": "none"}, "notes_on_the_results": {"notes": ["The free electrons' plasma energy is 2.57 eV (2.7 along a, 2.3 along b and 2.7 along c). The plasmon is given for light polarised along a, where the crystal conducts best. That polarisation's ε₁ first rises through zero at 0.62 eV, but with an ε₂ of 46 that is too damped to count as a plasmon. The lowest zero that is sharp, or has little loss, is the plasmon at 14.13 eV.", "For light polarised along a, the ε₂ of the transitions between bands is already over 1 at 0.3 eV, the lowest energy that is looked at, so no onset is given. A clear window, in which it stays under 1 just above the plasmon, is looked for only where the plasmon lies under 5 eV.", "At 633 nm, by axis, ε is 1.8 + 21i along a, −1.1 + 22i along b and 2.0 + 22i along c. Depending on the polarisation, it reflects 53% along a, 56% along b and 54% along c, a contrast of 3 points.", "The absorption of a small sphere of it in water has no strong, clear peak between 0.5 and 5 eV, but rises to 60 μm² per μm³ by 5 eV. The sphere's plasmon needs ε₁ near −3.5 and a small ε₂.", "From 1.72 eV to 2.23 eV, ε₁ is negative for one polarisation and positive for another, and that is the widest of several such stretches. But to count as hyperbolic it has to be larger in size than ε₂ in both, and no such range is 0.05 eV wide. Within that stretch it comes nearest at 1.84 eV, where ε is 1.4 + 21i along a, −1.5 + 23i along b and 1.5 + 22i along c."]}, "run_times": {"this_property": ["r²SCAN single point with independent-particle optics (12 atoms, 270 k-points, 135-point k-mesh for the optics, 175 bands, k·p interpolation between the k-points): 2.3 min on 4 vCPUs (AMD EPYC)."]}}